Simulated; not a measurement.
{"formula": "KBiMgF6", "space_group": "P-31c", "property": "refractive index and optical absorption", "method": {"name": "r²SCAN by independent particles, moved to HSE06's gap, without excitons, local fields, phonons or spin–orbit coupling", "program": "dft", "known_error": "In our tests on 54 crystals with direct gaps over 1.2 eV, it missed the refractive index measured below the gap by 3% on average, while Abbe numbers were about a quarter too high, and absorption near the edge was often only half the measured."}, "notes": ["If p, d or f levels of Bi form a band edge, spin–orbit coupling mixes them, which can shrink the spread between polarisations.", "The onsets share the error of HSE06's gap. In our tests on 56 compounds of Tl, Pb or Bi, HSE06 without spin–orbit coupling missed the measured gap by 0.5 eV on average, and was usually too wide.", "The remaining notes are on the crystal's structure and ground state.", "Without spin–orbit coupling, the gap in r²SCAN of a compound of Pb, Bi or Po can be far wider than the real one, as it is in PbTe and Bi₂Te₃.", "With spin–orbit coupling a gap in r²SCAN is usually too narrow, so it needn't be nearer the real one than the gap without."], "caution": "Some of these results are doubtful; see the notes after them.", "structure": {"cell": {"a": 5.787, "c": 10.696}, "sites": [["K", "2b", 0, 0, 0], ["Bi", "2c", "1/3", "2/3", 0.25], ["Mg", "2d", "2/3", "1/3", 0.25], ["F", "12i", 0.0348, 0.3903, 0.6466]], "relaxed_in": "r²SCAN", "starting_structure": "a calculated one from the Alexandria database"}, "values": {"refractive_index_at_long_wavelengths": 1.51, "electronic_permittivity": 2.27, "refractive_index_at_589_nm": 1.52, "refractive_index_at_589_nm_by_polarisation": {"across c": 1.54, "along c": 1.49}, "birefringence_at_long_wavelengths": 0.041, "birefringence_at_589_nm": 0.041, "abbe_number": 44, "onset_of_direct_absorption_at_1_per_μm_eV": 6.22, "onset_above_band_gap_eV": 0.26, "onset_of_direct_absorption_at_10_per_μm_eV": 6.3, "direct_absorption_at_589_nm_per_μm": 0, "efficiency_of_an_ideal_solar_cell_0.5_μm_thick_by_direct_absorption_percent": 0.0}, "ground_state": {"method": "r²SCAN", "program": "dft", "energy_above_hull_meV_per_atom": 101, "magnetic_order": "none"}, "notes_on_the_results": {"notes": ["Every transition is moved up by 0.96 eV, which makes the least direct gap 6.22 eV, as in HSE06. The band gap in HSE06 is 5.96 eV, and without phonons nothing is absorbed between the two.", "The transition across r²SCAN's least direct gap, at Γ, is allowed: its Kane energy 2|p|²/m is 1.35 eV, as a mean over polarisations (0.00 across c and 4.1 along c).", "Some polarisation reaches 1 per μm at 6.22 eV, and at 6.42 eV all of them do, a spread of 0.20 eV. By axis, it is first reached at 6.42 eV across c and 6.22 eV along c.", "Up to 13 eV, the mean ε₂, smoothed by 0.1 eV, has 5 peaks, of which the lowest in energy and the most prominent are 2.4 at 6.5 eV, 2.9 at 7.4 eV, 2.4 at 7.9 eV and 2.5 at 9.6 eV.", "Spin–orbit coupling, which is left out, narrows the least direct gap by 0.70 eV, and may move the onsets by as much."]}, "run_times": {"this_property": ["HSE06 single point with band energies (18 atoms, 32 k-points, bands at 1 k-point): 36 s on 16 vCPUs (Intel Xeon).", "r²SCAN single point with independent-particle optics (18 atoms, 75 k-points, 139 bands, k·p interpolation between the k-points): 56 s on 4 vCPUs (Intel Xeon).", "r²SCAN single point with independent-particle optics (18 atoms, 75 k-points, 1 k-point for the optics, 38 empty bands): 22 s on 4 vCPUs (Intel Xeon).", "Together these used 15 vCPU-minutes."]}}